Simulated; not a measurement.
{"formula": "Ca4Bi2O", "space_group": "I4/mmm", "property": "point defect", "of": {"defect": "F on O's site"}, "method": {"name": "DD-RSH-CAM supercell at one k-point, with the atoms held where r²SCAN+rVV10 left them after a search in PBEsol, and corrected for its size", "program": "VASP 6.6.1, with our DFT code for the band gap and the permittivities, and pydefect 0.10.1 for the correction", "known_error": "Seventeen donors' levels were 0.19 eV from measured ones on average, but the six deeper than 0.1 eV were 0.4 off and the worst 1.7."}, "notes": ["Charges from +1 to −1 were calculated, in a supercell of 49 atoms whose images lie 10.5 Å apart. There, at one mean-value k-point, away from Γ, VASP relaxed eight defect structures with PBEsol, and then, with r²SCAN+rVV10, the best at each charge that the defect held. A relaxation stops, often at its first step in the second functional, once it is predicted to gain under 4 meV more in the first or 8 meV in the second, and that gain is counted. One that runs out of steps may have up to 50 meV left. The size correction (after Kumagai and Oba) uses a static permittivity of 18 to 44 by axis.", "Only the nearest neighbours are listed, so longer bonds may be left out.", "The remaining notes are on the crystal's structure and ground state.", "Without spin–orbit coupling, the gap in r²SCAN+rVV10 of a compound of Pb, Bi or Po can be far wider than the real one, as it is in PbTe and Bi₂Te₃.", "With spin–orbit coupling a gap in r²SCAN+rVV10 is usually too narrow, so it needn't be nearer the real one than the gap without."], "caution": "Some of these results are doubtful; see the notes after them.", "structure": {"cell": {"a": 4.715, "c": 16.432}, "sites": [["Ca", "4c", 0, 0.5, 0], ["Ca", "4e", 0, 0, 0.1632], ["Bi", "4e", 0, 0, 0.3594], ["O", "2a", 0, 0, 0]], "relaxed_in": "r²SCAN+rVV10", "starting_structure": "a calculated one from the Materials Project"}, "values": {"host_band_gap_eV": 1.55, "stable_charges": [1, 0], "transition_levels": [{"charges": "+1/0", "above_valence_band_eV": 1.55, "below_conduction_band_eV": 0.0, "kind": "shallow donor"}]}, "ground_state": {"method": "r²SCAN+rVV10", "program": "our DFT code", "energy_above_hull_meV_per_atom": 0, "magnetic_order": "none"}, "notes_on_the_results": {"notes": ["VASP then ran DD-RSH-CAM on two of the defect's structures and on the perfect cell, with the atoms held. Those are the states that were stable in r²SCAN or might become so, and the hybrid hasn't tested any other charge. The valence-band top is the perfect cell's highest level, moved by r²SCAN's step from its k-point to the true top, and the gap of 1.5 eV is DD-RSH-CAM's by our DFT code. These values leave out spin–orbit coupling, which narrows the ground state's gap by 0.52 eV. DD-RSH-CAM's share of exact exchange falls from 100% at short range to 12% at long range, which is the inverse of the crystal's electronic permittivity, and is half way between at 0.4 Å.", "As the Fermi level rises through the gap, the defect's charge goes from +1 to 0. (+1/0) is shallow: no deeper state of its electron was found, and a hydrogen-like model with a calculated band mass of 0.26 free-electron masses binds it by under 0.01 eV. No negative state was found to be stable in the gap.", "Counting from the valence-band top, the study from r²SCAN+rVV10's energies, in HSE06's gap of 1.4 eV, has (+1/0) shallow, under 0.01 eV from the conduction-band bottom by a hydrogen-like model.", "At a charge of +1, it has 6 Ca at 2.43 to 2.89 Å, where O had 6 Ca at 2.36 to 2.68 Å.", "In DD-RSH-CAM some of the charge is in a band at a charge of 0, so that state is left out.", "At a charge of −1 the extra electrons spread widely from each of the search's usual starting structures that settled in PBEsol, whose conduction band lies too low. So four distorted starting structures were relaxed again at a k-point where that band lies 0.38 eV higher. None gave a settled structure with those electrons localised in the gap. A DX centre isn't ruled out.", "These further numbers aren't settled. A state at a charge of 0 isn't counted, since some of the charge is in a band. If it is counted, then by DD-RSH-CAM's own states, at +1 and 0, (+1/0) lies 0.16 eV inside the conduction band. The energy of so spread an electron depends on the cell. At its one k-point, the perfect crystal's lowest empty level lies 0.48 eV above the conduction-band bottom, and the electron gains up to 0.20 eV by exchange with itself.", "A shallow level's depth isn't the hybrid's own, since the model takes its mass and permittivity from the study in r²SCAN. In our tests on nine oxides of Zn, Cd or main-group metals, DD-RSH-CAM's gap was always wider than the measured one, by 0.7 eV on average. So this gap may be too wide, and levels may lie nearer one edge or both than is given."]}, "run_times": {"this_property": ["Our DFT code, r²SCAN DFPT permittivity and Born charges with their ground state (7 atoms, 147 k-points, 1,176-point k-mesh for the density and further k-points of its own for the field's response): 1.7 min on 16 vCPUs (AMD EPYC).", "Our DFT code, RPA@r²SCAN dielectric matrix at one q-point with its ground state (7 atoms, 9 k-points, 762 empty bands, 150 eV screening cutoff): 11 s on 16 vCPUs (AMD EPYC).", "Our DFT code, DD-RSH-CAM single point (7 atoms, 147 k-points): 66 s on 16 vCPUs (AMD EPYC).", "Our DFT code, DD-RSH-CAM's screened stand-in single point with band energies (7 atoms, 147 k-points, bands at 3 k-points): 95 s on 16 vCPUs (AMD EPYC).", "Our DFT code, r²SCAN single point, 2 runs (7 atoms): 5 s (75 k-points) and 6 s (243 k-points) on 4 vCPUs (AMD EPYC).", "Our DFT code, r²SCAN single point with band energies, 4 runs (7 atoms): from 5 s (75 k-points, bands at 12 k-points) to 8 s (75 k-points, bands at 39 k-points) on 4 vCPUs (AMD EPYC), summing to 25 s.", "Our DFT code, HSE06 single point with band energies (7 atoms, 147 k-points, bands at 3 k-points): 61 s on 16 vCPUs (AMD EPYC).", "Our DFT code, r²SCAN DFPT Γ-point phonons, permittivity and Born charges with their ground state (7 atoms, 147 k-points, 1,176-point k-mesh for the density and further k-points of its own for the field's response): 82 s on 16 vCPUs (AMD EPYC).", "Our DFT code, r²SCAN DFPT Γ-point phonons with their ground state (7 atoms, 512 k-points): 41 s on 16 vCPUs (AMD EPYC).", "pydefect, finite-size charge corrections, 8 runs: 2 to 4 s each on 4 vCPUs, summing to 22 s.", "Its runs, timed or not, include those on the perfect crystal, and the semilocal search for the defect's structures."]}}